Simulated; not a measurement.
{"formula": "C10H15Br2Cl3O", "space_group": "P2_1", "property": "Bader charges", "method": {"name": "r²SCAN+rVV10, with Bader's analysis of the density", "program": "our DFT code", "known_error": "In our tests on over 100 crystals, our DFT code's and VASP's mean charges of an element differed by 0.01 e in the median, and by about 0.3 e at most, in perchlorates, where our DFT code's match a calculation with all the electrons."}, "notes": ["Sites are numbered by element in the order of the structure's list, and are given only where an element's atoms differ by 0.05 e or more.", "A Bader charge is not an oxidation state: in a salt it's usually smaller, and in an alloy it also counts how the atoms share the space.", "Our own script averages the atoms' charges, and gives any maximum of the density on a bond between two like atoms of a non-metal or metalloid to those atoms.", "The remaining notes are on the crystal's structure and ground state.", "In a crystal of molecules, the gap in r²SCAN+rVV10 was typically 35 to 45% narrower than by G₀W₀ in our tests."], "values": {"mean_charges_e": {"C": 0.09, "H": 0.1, "O": -1.16, "Br": -0.17, "Cl": -0.3}, "charges_of_unlike_sites_e": {"C1": -0.05, "C2": 0.59, "C3": 0.03, "C4": -0.03, "C5": 0.12, "C6": 0.03, "C7": 0.0, "C8": 0.11, "C9": -0.01, "C10": 0.07, "H1": 0.09, "H2": 0.59, "H3": 0.11, "H4": 0.04, "H5": 0.05, "H6": 0.11, "H7": 0.05, "H8": 0.07, "H9": 0.04, "H10": 0.04, "H11": 0.12, "H12": 0.03, "H13": 0.06, "H14": 0.09, "H15": 0.04}, "mean_basin_volumes_Å3": {"C": 8.5, "H": 6.0, "O": 15.4, "Br": 34.3, "Cl": 30.9}}, "structure": {"cell": {"a": 11.127, "b": 6.122, "c": 11.63, "beta": 115.85}, "sites": [["C", "2a", 0.0165, 0, 0.3201], ["C", "2a", 0.1138, 0.5291, 0.7987], ["C", "2a", 0.1651, 0.3133, 0.8718], ["C", "2a", 0.2139, 0.1547, 0.8017], ["C", "2a", 0.2672, 0.3554, 0.01], ["C", "2a", 0.3271, 0.1536, 0.0908], ["C", "2a", 0.3878, 0.5499, 0.6063], ["C", "2a", 0.4033, 0.21, 0.2316], ["C", "2a", 0.4159, 0.8123, 0.3058], ["C", "2a", 0.4834, 0.0269, 0.3136], ["H", "2a", 0.0147, 0.8684, 0.3819], ["H", "2a", 0.0468, 0.8032, 0.8377], ["H", "2a", 0.1007, 0.9832, 0.2971], ["H", "2a", 0.1384, 0.1232, 0.705], ["H", "2a", 0.1915, 0.5816, 0.77], ["H", "2a", 0.2221, 0.4621, 0.0552], ["H", "2a", 0.2425, -0.0012, 0.8517], ["H", "2a", 0.2475, 0.0373, 0.0769], ["H", "2a", 0.3017, 0.2246, 0.796], ["H", "2a", 0.3284, 0.833, 0.3244], ["H", "2a", 0.3282, 0.4191, 0.5458], ["H", "2a", 0.3813, 0.7411, 0.2105], ["H", "2a", 0.3964, 0.0732, 0.0606], ["H", "2a", 0.466, 0.3529, 0.2443], ["H", "2a", 0.483, 0.6964, 0.3754], ["O", "2a", 0.1012, 0.6801, 0.8838], ["Br", "2a", 0.01, 0.1807, 0.8932], ["Br", "2a", 0.0566, 0.2662, 0.4257], ["Cl", "2a", 0.283, 0.2983, 0.2917], ["Cl", "2a", 0.297, 0.7896, 0.5848], ["Cl", "2a", 0.4035, 0.5199, 0.007]], "relaxed_in": "r²SCAN+rVV10", "starting_structure": "a measured one from the Crystallography Open Database"}, "ground_state": {"method": "r²SCAN+rVV10", "program": "our DFT code", "energy_above_hull_meV_per_atom": 138, "magnetic_order": "none"}, "run_times": {"this_property": ["Our DFT code, r²SCAN+rVV10 single point with Bader charges (62 atoms, 54 k-points): 40 s on 16 vCPUs (AMD EPYC)."]}}